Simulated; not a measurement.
{"formula": "Zr2ON2", "space_group": "P1", "property": "relaxed structure and formation energy", "method": {"name": "r²SCAN", "program": "dft", "known_error": "On compounds other than oxides and halides in our tests, it missed measured formation enthalpies by 0.06 eV per atom and volumes by 1.6% on average. Its competing phases and elements may have used any of our builds. Put on one zero, their energies agreed within 0.13 meV per atom in nine of ten, but about one magnetic run in fifty ended in another state."}, "notes": ["A learned potential took the relaxation's first steps, and DFT finished it. No distortion of lower symmetry was looked for, except any that an order of spins or orbitals brings, so the crystal may be unstable against one.", "The hull is built from a list of measured and predicted phases of these elements, in the same method. Most of those were relaxed by a learned potential and then loosely by DFT, which in a few left the potential's cell as it was.", "In our tests the cohesive energies of 22 transition metals missed by 0.4 eV per atom on average, and a compound carries its elements' errors in proportion.", "A label such as Zr1 counts that element's sites, in the structure's order.", "The formation energy is relative to ω-Zr (lower in r²SCAN than its usual form), O₂ molecules and N₂ molecules.", "The gap in r²SCAN is typically 20 to 30% too narrow, by our tests."], "values": {"formation_energy_eV_per_atom": -2.401, "energy_above_hull_meV_per_atom": 0, "cohesive_energy_eV_per_atom": 7.16, "band_gap_eV": 2.09, "gap_is_direct": false, "least_direct_gap_eV": 2.24, "density_g_per_cm3": 5.76, "volume_Å3_per_atom": 13.05, "magnetic_order": "none", "dimensions_of_bonding": 3, "is_polar": true, "nearest_neighbours_Å": {"Zr–N": 2.08, "Zr–O": 2.15}, "neighbours": {"Zr1, Zr6, Zr10 and Zr15": "5 N at 2.13 to 2.25 Å and 1 O at 2.23 to 2.34 Å", "Zr2, Zr4, Zr8, Zr9 and Zr11": "3 N at 2.08 to 2.24 Å and 3 O at 2.15 to 2.23 Å", "Zr3": "6 N at 2.17 to 2.27 Å", "Zr5, Zr7, Zr12, Zr13 and Zr16": "4 N at 2.11 to 2.23 Å and 2 O at 2.23 to 2.36 Å", "Zr14": "3 N (1 at 2.09, 1 at 2.13 and 1 at 2.14 Å) and 3 O (1 at 2.21, 1 at 2.23 and 1 at 2.26 Å) [ZrN₃O₃ octahedron, angles 78 to 104°]", "O1, O2, O3, O4, O5, O6, O7 and O8": "4 Zr at 2.15 to 2.36 Å", "N1, N2, N3, N4, N5, N7, N8, N9, N10, N11, N12, N13, N14, N15 and N16": "4 Zr at 2.08 to 2.27 Å", "N6": "4 Zr at 2.12 to 2.21 Å"}, "shortest_distances_of_other_pairs_Å": {"Zr–Zr": 3.22}, "lowest_mixture_of_other_formulas": [{"formula": "Zr3O3N2", "space_group": "Cm", "share_of_atoms": 0.533, "formation_energy_eV_per_atom": -2.903, "structure_is_from": "the Materials Project"}, {"formula": "Zr3N4", "space_group": "Pnma", "share_of_atoms": 0.467, "formation_energy_eV_per_atom": -1.806, "structure_is_from": "the Materials Project"}], "energy_above_that_mixture_meV_per_atom": -10}, "structure": {"cell": {"a": 8.772, "b": 8.777, "c": 8.796, "alpha": 109.43, "beta": 109.42, "gamma": 109.43}, "sites": [["Zr", "1a", 0, 0, 0], ["Zr", "1a", 0.0034, 0.5009, 0.4927], ["Zr", "1a", 0.0417, 0.7843, 0.3204], ["Zr", "1a", 0.2204, 0.7494, 0.0427], ["Zr", "1a", 0.2468, 0.0384, 0.7793], ["Zr", "1a", 0.255, 0.5306, 0.274], ["Zr", "1a", 0.2833, 0.3145, 0.5337], ["Zr", "1a", 0.4686, 0.2919, 0.2493], ["Zr", "1a", 0.5011, 0.0689, 0.5691], ["Zr", "1a", 0.5083, 0.5642, 0.0707], ["Zr", "1a", 0.5472, 0.7828, 0.8189], ["Zr", "1a", 0.7258, 0.2554, 0.0321], ["Zr", "1a", 0.7561, 0.5425, 0.7958], ["Zr", "1a", 0.7682, 0.0334, 0.2855], ["Zr", "1a", 0.7939, 0.8163, 0.5347], ["Zr", "1a", 0.9738, 0.2852, 0.7532], ["O", "1a", 0.2691, 0.9977, 0.0209], ["O", "1a", 0.2881, 0.5862, 0.5601], ["O", "1a", 0.4779, 0.9811, 0.7651], ["O", "1a", 0.4828, 0.814, 0.0487], ["O", "1a", 0.5336, 0.2929, 0.51], ["O", "1a", 0.7093, 0.0237, 0.5082], ["O", "1a", 0.7205, 0.2746, 0.3046], ["O", "1a", 0.9924, 0.5461, 0.7497], ["N", "1a", 0.0186, 0.7618, 0.5628], ["N", "1a", 0.0258, 0.2645, 0.5219], ["N", "1a", 0.0286, 0.0806, 0.7959], ["N", "1a", 0.2144, 0.2612, 0.255], ["N", "1a", 0.222, 0.4937, 0.0114], ["N", "1a", 0.2513, 0.0718, 0.5507], ["N", "1a", 0.3071, 0.8094, 0.3191], ["N", "1a", 0.4964, 0.303, 0.0142], ["N", "1a", 0.5145, 0.5245, 0.8152], ["N", "1a", 0.528, 0.5654, 0.3303], ["N", "1a", 0.7394, 0.7598, 0.7379], ["N", "1a", 0.7636, 0.3014, 0.8239], ["N", "1a", 0.7889, 0.7995, 0.2727], ["N", "1a", 0.7944, 0.0447, 0.0563], ["N", "1a", 0.9824, 0.4986, 0.2432], ["N", "1a", 0.984, 0.7709, 0.0531]], "relaxed_in": "r²SCAN", "before_relaxation": {"source": "a calculated one from the Materials Project", "space_group": "P1", "cell": {"a": 8.775, "b": 8.781, "c": 8.799, "alpha": 109.43, "beta": 109.42, "gamma": 109.43}, "sites": [["Zr", "1a", 0, 0, 0], ["Zr", "1a", 0.0034, 0.5009, 0.4927], ["Zr", "1a", 0.0417, 0.7842, 0.3203], ["Zr", "1a", 0.2204, 0.7495, 0.0426], ["Zr", "1a", 0.247, 0.0384, 0.7793], ["Zr", "1a", 0.2552, 0.5308, 0.274], ["Zr", "1a", 0.2833, 0.3144, 0.5337], ["Zr", "1a", 0.4686, 0.2918, 0.2492], ["Zr", "1a", 0.5012, 0.0689, 0.5691], ["Zr", "1a", 0.5084, 0.5642, 0.0706], ["Zr", "1a", 0.5472, 0.7828, 0.8189], ["Zr", "1a", 0.7259, 0.2554, 0.0321], ["Zr", "1a", 0.7561, 0.5425, 0.7957], ["Zr", "1a", 0.7681, 0.0334, 0.2855], ["Zr", "1a", 0.794, 0.8163, 0.5347], ["Zr", "1a", 0.9739, 0.2853, 0.7532], ["O", "1a", 0.2693, 0.9977, 0.0209], ["O", "1a", 0.288, 0.5862, 0.5601], ["O", "1a", 0.478, 0.9812, 0.7651], ["O", "1a", 0.483, 0.814, 0.0487], ["O", "1a", 0.5336, 0.2929, 0.5099], ["O", "1a", 0.7095, 0.0238, 0.5082], ["O", "1a", 0.7205, 0.2746, 0.3045], ["O", "1a", 0.9925, 0.5461, 0.7497], ["N", "1a", 0.0186, 0.7618, 0.5627], ["N", "1a", 0.0258, 0.2645, 0.522], ["N", "1a", 0.0287, 0.0806, 0.7959], ["N", "1a", 0.2144, 0.2612, 0.2549], ["N", "1a", 0.2222, 0.4938, 0.0114], ["N", "1a", 0.2513, 0.0717, 0.5507], ["N", "1a", 0.3072, 0.8095, 0.3191], ["N", "1a", 0.4965, 0.303, 0.0141], ["N", "1a", 0.5144, 0.5244, 0.8151], ["N", "1a", 0.5281, 0.5654, 0.3303], ["N", "1a", 0.7394, 0.7597, 0.7378], ["N", "1a", 0.7638, 0.3014, 0.8238], ["N", "1a", 0.789, 0.7995, 0.2727], ["N", "1a", 0.7944, 0.0446, 0.0562], ["N", "1a", 0.9825, 0.4986, 0.2432], ["N", "1a", 0.9841, 0.7708, 0.0531]]}}, "notes_on_the_results": {"notes": ["Through its 0 to 3 O and 3 to 6 N, each Zr shares edges with 6 Zr, and corners with 6 Zr (Zr–N/O–Zr 120 to 131°).", "Another structure of this formula, one from the Materials Project in space group P1 too, lies 3 meV per atom below the crystal, which counts as a tie, and has nearly the same volume.", "No moments survive from a start with parallel spins.", "The band gap is indirect, from a point near k = (0.38, −0.38, 0.31) to Γ. The least direct gap lies at Γ. Here k is in the reciprocal axes of the conventional cell."]}, "run_times": {"relaxation_and_ground_state": ["The learned potential PET-MAD, first guess at the structure, which DFT may not use (40 atoms): 13 s on 4 vCPUs (AMD EPYC).", "r²SCAN single point, 2 runs (40 atoms): 32 s (3×3×3 k-mesh, spin-polarised) and 78 s (96 k-points) on 16 vCPUs.", "r²SCAN relaxation (40 atoms, 3×3×3 k-mesh, 6 steps): 29 s on 16 vCPUs (AMD EPYC).", "r²SCAN single point with band energies, 3 runs (40 atoms, 3×3×3 k-mesh): from 17 s (bands at 17 k-points) to 49 s (bands at 127 k-points) on 16 vCPUs (AMD EPYC), summing to 87 s.", "Together these used 61 vCPU-minutes."]}}